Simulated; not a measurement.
{"formula": "Ba2Ca2Bi2S", "space_group": "I4/mmm", "property": "a calculation that gave no result", "of": {"calculation": "the electrons' response", "settings": {"functional": "hse06"}}, "method": {"name": "the electrons' response in HSE06, for the crystal as relaxed in r²SCAN+rVV10", "program": "dft"}, "notes": ["The remaining notes are on the crystal's structure and ground state.", "The ground state's two gaps alone don't show whether spin–orbit coupling has inverted the bands.", "Without spin–orbit coupling, the gap in r²SCAN+rVV10 of a compound of Pb, Bi or Po can be far wider than the real one, as it is in PbTe and Bi₂Te₃.", "With spin–orbit coupling a gap in r²SCAN+rVV10 is usually too narrow, unless the bands are inverted, so it needn't be nearer the real one than the gap without."], "structure": {"cell": {"a": 5.262, "c": 18.176}, "sites": [["Ba", "4e", 0, 0, 0.173], ["Ca", "4c", 0, 0.5, 0], ["Bi", "4e", 0, 0, 0.373], ["S", "2a", 0, 0, 0]], "relaxed_in": "r²SCAN+rVV10", "starting_structure": "a calculated one from the Alexandria database"}, "ground_state": {"method": "r²SCAN+rVV10", "program": "dft", "energy_above_hull_meV_per_atom": 0, "magnetic_order": "none"}, "notes_on_the_results": {"notes": ["It was stopped before it finished."]}, "run_times": {"this_calculation": ["HSE06 single point (7 atoms, 32 k-points): 3.9 min on 16 vCPUs (Intel Xeon).", "HSE06 DFPT permittivity and Born charges with their ground state (7 atoms, 32 k-points): 15 min on 16 vCPUs (Intel Xeon).", "HSE06 DFPT permittivity and Born charges with their ground state, unfinished (7 atoms, 147 k-points): 5.0 h on 16 vCPUs (AMD EPYC).", "Together these used 85 vCPU-hours."]}}